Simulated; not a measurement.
{"formula": "TaCrSi", "space_group": "P-62m", "property": "surface energy and work function", "of": {"face": "(1 1 -2 1)", "terminations": ["2 Si, with 2 Ta at 0.22 Å beneath it as cut", "CrSi, with Ta at 0.44 Å beneath it as cut"]}, "method": {"name": "r²SCAN on a slab", "program": "dft", "known_error": "In our r²SCAN tests, work functions were 0.2 eV too low on average and up to 0.7 (37 faces of 16 crystals), and five elements' mean surface energies within 21% of measurement; compounds' are untested."}, "notes": ["The slab has no spin, so any moment that Cr would take up at the face is left out.", "The surface stress is rough: in our test on one face of a metal, it went from 0.8 to 1.9 N/m with the mesh and the thickness.", "The cut breaks 16.9 Ta–Cr (2.79 to 2.85 Å), 13.2 Ta–Si (2.59 to 2.66 Å), 9.4 Cr–Si (2.35 to 2.50 Å), 5.6 Ta–Ta (3.27 Å) and 3.8 Cr–Cr (2.92 Å) bonds per nm², for the two new faces together.", "The slab's two sides differ, so its energy and stress are their means, and any pair of numbers is in the order of the terminations.", "The slab is bare and stoichiometric. A learned potential (PET-OMat) chose its cut and starting positions, from which r²SCAN relaxed it, with its middle held. A reconstruction may have been missed, and no other thickness was tried.", "The values leave out spin–orbit coupling.", "The remaining notes are on the crystal's structure and ground state.", "r²SCAN puts the magnetic metals Cr, Fe and Co too low in energy beside many of their compounds, so one that has been made can seem unstable, most of all where that element is among its competing phases."], "caution": "The crystal's structure or ground state is in some doubt; see the notes after the results.", "values": {"mean_surface_energy_J_per_m2": 2.72, "work_function_eV": [4.64, 4.49], "mean_tensile_surface_stress_averaged_over_directions_N_per_m": 1.8, "outer_atoms_move_out_from_slab_middle_A": [{"Si": 0.1}, {"Cr": -0.18, "Si": 0.12}]}, "structure": {"cell": {"a": 6.607, "c": 3.27}, "sites": [["Ta", "3f", 0.4031, 0, 0], ["Cr", "3g", 0.7447, 0, 0.5], ["Si", "1a", 0, 0, 0], ["Si", "2d", "1/3", "2/3", 0.5]], "relaxed_in": "r²SCAN", "starting_structure": "a calculated one from the Open Quantum Materials Database", "slab": {"atoms": 45, "thickness_A": 11.6, "surface_cell": {"a": 7.37, "b": 7.37, "gamma": 101.8}}}, "ground_state": {"method": "r²SCAN", "program": "dft", "energy_above_hull_meV_per_atom": 11, "magnetic_order": "none"}, "notes_on_the_results": {"notes": ["The remaining notes are on the crystal's structure and ground state.", "The crystal lies 11 meV per atom above another structure of this formula, one from our own calculations in space group Pnma."]}, "run_times": {"this_property": ["The learned potential PET-OMat, first guess at the structure, which DFT may not use (9 atoms): 8 s on 4 vCPUs (AMD EPYC).", "The learned potential PET-OMat, screening and relaxations of candidate slabs, 3 runs (at most 112 atoms): from 67 s (1 face) to 2.4 min (9 faces) on 16 vCPUs (Intel Xeon), summing to 4.7 min.", "r²SCAN relaxation in a fixed cell, 3 runs (cell with vacuum): from 31 s (27 atoms, 72 k-points, 6 steps) to 65 s (36 atoms, 48 k-points, 6 steps) on 16 vCPUs, summing to 2.3 min.", "r²SCAN single point, 3 runs (cell with vacuum): from 24 s (36 atoms, 85 k-points) to 38 s (45 atoms, 64 k-points) on 16 vCPUs (AMD EPYC), summing to 90 s.", "r²SCAN single point, 3 runs (9 atoms): from 61 s (1,700 k-points) to 2.7 min (1,792 k-points) on 4 vCPUs (Intel Xeon), summing to 5.5 min.", "Together these used 2.7 vCPU-hours.", "These runs were for 3 cuts of its faces together."]}}